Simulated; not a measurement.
{"formula": "Ca3Ni6Sb4As2", "space_group": "Immm", "property": "Mössbauer parameters", "of": {"nucleus": "121Sb"}, "method": {"name": "r²SCAN", "program": "dft", "known_error": "In our tests its isomer shifts missed 16 measured ones by 0.5 mm/s on average, and its quadrupole couplings missed 83 measured ones of various elements, three of them Sb's, by 10% in the median."}, "notes": ["The parameters are for atoms at rest. Velocities are for the γ ray of 37.13 keV. The coupling is eQVzz, for the ground level's tabulated quadrupole moment Q of −543 mb (Stone, IAEA, INDC(NDS)-0833, 2021).", "The isomer shift is against InSb, from the density at the nucleus by a straight line that is fitted to the measured shifts of 16 sites. In our tests that line put InSb itself at +0.47 mm/s, and not at zero. How well it ranks similar crystals hasn't been tested.", "Spin–orbit coupling is left out, which can move the gradients at and beside Sb. In our tests it moved some heavy elements' by next to nothing, and Bi's in Bi₂Se₃ by over half."], "values": {"sites": {"Sb": {"isomer_shift_mm_per_s": 1.26, "quadrupole_coupling_mm_per_s": -9.71, "Vzz_1e21_V_per_m2": 22.2, "asymmetry": 0.12, "Vzz_axis": "at 60° to its shortest bond (to Ni)"}}}, "structure": {"cell": {"a": 4.22, "b": 10.468, "c": 12.795}, "sites": [["Ca", "2a", 0, 0, 0], ["Ca", "4i", 0, 0, 0.3391], ["Ni", "4h", 0, 0.2291, 0.5], ["Ni", "8l", 0, 0.2614, 0.1484], ["Sb", "8l", 0, 0.3593, 0.3299], ["As", "4g", 0, 0.3772, 0]], "relaxed_in": "r²SCAN", "starting_structure": "a calculated one, made by putting other elements into a structure from the Materials Project or the Crystallography Open Database and relaxing it with the learned potential PET-OMat"}, "ground_state": {"method": "r²SCAN", "program": "dft", "energy_above_hull_meV_per_atom": 33, "magnetic_order": "none"}, "notes_on_the_results": {"notes": ["By Löwdin's projections, Sb's valence shell holds 1.61 s and 3.77 p electrons, of which the p orbital along the axis of Vzz holds 1.08 electrons, and the two across it 1.34 each on average. These counts move charge from anions to cations, so they compare only between sites with like neighbours, and to about 0.03 electron. In our tests such counts followed large changes of a gradient, but not always those of about 10%. In a few test crystals an s electron was worth about −19 mm/s of shift, and a p electron +1."]}, "run_times": {"this_property": ["r²SCAN single point with electric field gradients, 2 runs (15 atoms): 12 s (324 k-points) and 34 s (648 k-points) on 16 vCPUs (AMD EPYC).", "r²SCAN single point (15 atoms, 324 k-points): 27 s on 16 vCPUs (AMD EPYC).", "Together these used 19 vCPU-minutes."]}}